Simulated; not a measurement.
{"material": "Pm-3m HfIr₃(100) on P6₃mc MoN(10-10)", "family": "joints between two conductors", "design": {"substrate": "MoN", "film": "HfIr3", "fit": 1}, "method": "One abrupt interface between two stoichiometric slabs in vacuum, at 0 K, with the film strained to the substrate. Indices are on the axes of each space group's standard setting. Each crystal was relaxed beforehand in r²SCAN+rVV10 in VASP. The learned potential PET-MAD ranked its faces and endings, and with D3 chose the arrangement, and but for magnetic metals and some other magnets set the film's thinning and inner displacements and each slab's far face, which DFT holds as they are. r²SCAN+rVV10 in our DFT code (PAW, 480 eV, dipole correction) relaxed up to 6 Å on each side of the interface, and the same atoms of each slab alone, for up to three pairs of endings. The values are those of the pair with the highest work of separation less the cost of its two cuts, which is the potential's less what the bare slabs gain in DFT. That pair's bare substrate is then looked up in a table, made once beforehand, of the slabs that this library's calculations relaxed for the same cut of that face. The lowest in the same cell and on the same k-mesh is taken, unless one on another mesh, or in a smaller cell that tiles this one, is clearly lower. Any with more paired anions is passed over. The table's slab is run as it stands, in this cell and on this k-mesh, and here it's 0.17 J/m² lower than the search's own. So the work of separation, the substrate's bare levels and the contact potential are that slab's. The bare film is the search's own, and may not be its lowest.", "check_against_measurements": {"summary": "The works were compared with published values for 30 pairs. The 6 pairs of solid elements, whose values rest on estimated surface energies, were 0.27 J/m² off (root mean square), but the 24 of a metal on a carbide, nitride or boride, mostly measured as liquid drops and then raised by 28% (the median by which the solid metals' calculated surface energies exceed their liquids' measured surface tensions), were 1.3 J/m² too high on average, and their differences hardly beat predicting none (1.15 against 1.26 J/m²). The work functions of 41 faces, nearly all of elements, were 0.31 eV off, and 0.11 eV too low on average. Works between other compounds, and the distance, are unchecked. About a fifth of the library was added after this comparison: most of its magnets, ordered alloys and semimetals, every crystal of over 24 atoms, and those with Pr, Nd or a noble gas.", "properties": {"work of separation": {"bar": "missed, with an error in a change of 1.18 J/m², against a bar of 0.45 and 1.44 for predicting no change", "least_change_taken_as_resolved": "1.45 J/m²"}, "contact potential": {"bar": "missed, with an error in a change of 0.41 eV, against a bar of 0.30 and 0.82 for predicting no change", "least_change_taken_as_resolved": "0.45 eV"}}}, "warnings": ["Nothing tests how far the two crystals would react in time, or whether this interface could be grown. Other faces, endings or oxygen contents can give very different values."], "caution": "Some of these results are doubtful; see the notes after them.", "substrate": {"formula": "MoN", "space_group": "P6_3mc", "lattice_lengths_A": [5.733, 5.733, 5.637], "face": "(10-10)", "cells_in_the_ending": 1, "outer_planes_before_relaxing": "N₂, Mo₄ at 0.8 Å, N₂ at 1.7 Å, N₂ at 2.5 Å", "on_the_relaxed_bare_face": "each element's outermost atom lies at a depth of 0.0 Å for N and 0.7 Å for Mo", "bare_work_function_eV": 4.8}, "film": {"formula": "HfIr3", "space_group": "Pm-3m", "lattice_lengths_A": [3.926, 3.926, 3.926], "face": "(100)", "cells_in_the_ending": 1, "outer_planes_before_relaxing": "Ir₂, HfIr at 2.0 Å", "on_the_relaxed_bare_face": "each element's outermost atom lies at a depth of 0.0 Å for Ir and 1.8 Å for Hf", "note": "The lattice lengths are the unstrained crystal's, and the bare levels the strained film's.", "bare_work_function_eV": 5.15}, "fit": "2 cells of HfIr₃(100) on 1 of MoN(10-10), with [01-1] along [0001], in 32.3 Å² and 72 atoms; the film is strained by +3.3% and +1.5% in the plane and −1.8% along its normal", "values": {"work_of_separation_J_per_m2": 4.82, "shortest_distance_across_A": 1.96, "contact_potential_eV": 0.35}, "standard_errors": {"work_of_separation_J_per_m2": 0.07, "contact_potential_eV": 0.19}, "definitions": {"work_of_separation_J_per_m2": "The energy to part the interface into two relaxed slabs, with the film still strained.", "shortest_distance_across_A": "The shortest distance between an atom of the substrate and one of the film.", "contact_potential_eV": "The film's work function less the substrate's, on the bare faces that join.", "standard_errors": "Rough allowances for tied endings or joined cells, a field in a slab, charge in r²SCAN's bands or a semimetal's gap on the k-mesh. They aren't statistical, and leave out the method's own error."}, "search": ["the learned potential PET-MAD, with D3's dispersion, relaxed 32 placings of 4 pairs of endings, and has a work of separation of 5.18 J/m² for this one, against its own bare slabs", "MoN ends, before relaxing and in one cell of its face, in N₂, Mo₄ at 0.8 Å, N₂ at 1.7 Å, N₂ at 2.5 Å", "HfIr₃ ends, before relaxing and in one cell of its face, in Ir₂, HfIr at 2.0 Å"], "other_endings": ["with MoN ending in another arrangement of the same planes, the search's own cells rank 0.04 J/m² behind in the same DFT, and that pair was taken no further", "with MoN ending in another arrangement of the same planes and HfIr₃ ending in HfIr, Ir₂ at 2.0 Å, the search's own cells rank 0.16 J/m² behind in the same DFT, and that pair was taken no further", "another pair of endings ties with the first, in this ranking or in the potential's alone, so its values could have come first"], "bonding": "shortest distance across 1.96 Å (Ir–N, the film's atom first); contacts within 1.17 times their covalent radii and 0.7 Å of both atoms' shortest: Ir–N 6.2 per nm² at 1.96 Å, Ir–Mo 24.8 per nm² at 2.67–2.98 Å", "structure": {"cell_A": [[5.637, 0.0, 0.0], [0.0, 5.733, 0.0], [0.0, 0.0, 38.4]], "symbols": "N N Mo Mo Mo Mo N N N N Mo Mo Mo Mo N N N N Mo Mo Mo Mo N N N N Mo Mo Mo Mo N N N N Mo Mo Mo Mo N N N N Mo Mo Mo Mo N N Hf Ir Ir Ir Hf Ir Ir Ir Hf Ir Ir Ir Hf Ir Ir Ir Hf Ir Ir Ir Hf Ir Ir Ir", "substrate_atoms": 48, "positions_from_the_learned_potential_A": [[4.26, 2.86, 6.72], [4.22, 5.73, 6.71], [5.54, 4.35, 7.46], [5.55, 1.38, 7.46], [2.9, 1.47, 7.47], [2.9, 4.26, 7.47], [1.39, 2.86, 7.94], [1.44, 5.73, 7.94], [4.24, 4.29, 9.02], [4.24, 1.43, 9.02], [2.78, 2.87, 9.72], [2.8, 5.72, 9.76], [0.05, 0.0, 9.75], [0.02, 2.86, 9.84], [1.44, 4.3, 10.63], [1.45, 1.43, 10.63], [4.29, 5.73, 11.44], [4.11, 2.87, 11.45], [0.01, 1.55, 12.23], [0.01, 4.18, 12.23], [2.83, 4.42, 12.37], [2.83, 1.32, 12.37], [1.28, 5.73, 13.13], [1.46, 2.87, 13.13], [4.27, 1.43, 13.95], [4.27, 4.3, 13.95], [2.83, 0.0, 14.65], [2.79, 2.87, 14.78], [5.61, 2.87, 14.78], [0.01, 0.0, 14.91], [1.46, 1.43, 15.58], [1.46, 4.31, 15.58], [4.28, 2.87, 16.43], [4.09, 0.0, 16.41], [5.63, 4.42, 17.17], [5.63, 1.31, 17.17], [2.81, 1.56, 17.29], [2.81, 4.18, 17.29], [1.28, 2.87, 17.95], [1.53, 5.73, 17.96], [4.22, 4.31, 18.9], [4.22, 1.42, 18.89], [2.56, 2.88, 19.65], [2.58, 5.72, 19.82], [5.2, 0.01, 20.1], [5.22, 2.86, 20.09], [1.1, 4.3, 20.21], [1.12, 1.43, 20.2], [2.48, 2.87, 31.69], [2.48, 5.73, 31.69], [3.89, 1.43, 29.83], [1.07, 1.43, 29.83], [2.48, 2.87, 27.84], [2.48, 5.73, 27.89], [3.9, 1.43, 25.95], [1.07, 1.43, 25.93], [2.55, 2.87, 24.06], [2.44, 5.73, 24.01], [3.86, 1.43, 21.92], [1.1, 1.43, 22.18], [5.3, 0.0, 31.69], [5.3, 2.86, 31.69], [1.07, 4.3, 29.83], [3.89, 4.3, 29.83], [5.3, 0.0, 27.84], [5.3, 2.87, 27.89], [1.07, 4.3, 25.93], [3.9, 4.3, 25.95], [5.21, 0.0, 23.99], [5.35, 2.86, 23.99], [1.1, 4.3, 22.19], [3.87, 4.29, 21.92]], "relaxed_positions_A": [[4.26, 2.86, 6.72], [4.22, 5.73, 6.71], [5.54, 4.35, 7.46], [5.55, 1.38, 7.46], [2.9, 1.47, 7.47], [2.9, 4.26, 7.47], [1.39, 2.86, 7.94], [1.44, 5.73, 7.94], [4.24, 4.29, 9.02], [4.24, 1.43, 9.02], [2.78, 2.87, 9.72], [2.8, 5.72, 9.76], [0.05, 0.0, 9.75], [0.02, 2.86, 9.84], [1.44, 4.3, 10.63], [1.45, 1.43, 10.63], [4.29, 5.73, 11.44], [4.11, 2.87, 11.45], [0.01, 1.55, 12.23], [0.01, 4.18, 12.23], [2.83, 4.42, 12.37], [2.83, 1.32, 12.37], [1.28, 5.73, 13.13], [1.46, 2.87, 13.13], [4.27, 1.43, 13.95], [4.27, 4.3, 13.95], [2.83, 0.0, 14.65], [2.79, 2.87, 14.78], [5.61, 2.87, 14.78], [0.01, 0.0, 14.91], [1.45, 1.43, 15.58], [1.45, 4.31, 15.58], [4.3, 2.87, 16.44], [4.1, 0.0, 16.42], [5.64, 4.42, 17.16], [5.64, 1.31, 17.16], [2.81, 1.57, 17.29], [2.81, 4.17, 17.29], [1.29, 2.87, 17.97], [1.55, 5.73, 17.98], [4.24, 4.32, 18.89], [4.24, 1.41, 18.89], [2.56, 2.87, 19.66], [2.56, 5.73, 19.86], [5.18, 0.0, 20.1], [5.22, 2.86, 20.1], [1.11, 4.28, 20.22], [1.12, 1.45, 20.22], [2.47, 2.87, 31.67], [2.47, 5.73, 31.67], [3.88, 1.43, 29.81], [1.06, 1.43, 29.81], [2.47, 2.87, 27.82], [2.47, 5.73, 27.87], [3.88, 1.43, 25.94], [1.06, 1.43, 25.93], [2.52, 2.87, 24.07], [2.45, 5.73, 23.99], [3.85, 1.43, 21.92], [1.09, 1.43, 22.18], [5.29, -0.0, 31.67], [5.29, 2.86, 31.67], [1.06, 4.3, 29.81], [3.88, 4.3, 29.81], [5.29, 0.0, 27.82], [5.29, 2.86, 27.87], [1.06, 4.3, 25.93], [3.88, 4.3, 25.94], [5.23, -0.0, 24.0], [5.3, 2.87, 23.96], [1.09, 4.3, 22.18], [3.85, 4.29, 21.92]], "largest_force_eV_per_A": 0.034}, "notes_on_the_results": {"warnings": ["Alone, the slab of MoN has rearranged, moving an atom of N by 1.3 Å. Its bare levels are that slab's, and the work is measured against it.", "The method joins the film to the table's slab again only where under 0.5 J/m² of work is left, so this joined cell is the search's own, and may not be the lowest. A lower one would have a higher work, and could have another line-up and dipole.", "The comparison with measurements had each search's own bare slabs and joined cell, so it doesn't test a work that is found this way."]}, "run_times": ["structure search with the learned potential PET-MAD and D3 (72 atoms): 161 s on 16 vCPUs (Intel Xeon).", "r²SCAN+rVV10 relaxation of a slab in our DFT code, 7 runs (24 to 72 atoms): 41 to 564 s each on 16 vCPUs (Intel Xeon).", "r²SCAN+rVV10 single point of a slab in our DFT code, 7 runs (24 to 72 atoms): 35 to 249 s each on 16 vCPUs (Intel Xeon).", "r²SCAN+rVV10 single point of the table's slab in our DFT code (48 atoms): 37 s on 16 vCPUs (AMD EPYC)."]}